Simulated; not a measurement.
{"formula": "HfVSi", "space_group": "P4/nmm", "property": "optical response and colour of a metal", "method": {"name": "r²SCAN", "program": "dft", "known_error": "In our tests on 21 metals, its reflectance near 633 nm missed the measured one by 4 percentage points in the median, but by 19 to 28 in copper, TiN and AuAl₂, and in an earlier test by 38 in VN."}, "notes": ["The spectrum is that of independent particles, without local fields or spin–orbit coupling. The free electrons' damping isn't calculated, but taken as 0.1 eV. The transitions between bands are smeared by 0.1 eV, and their lifetimes, which would smooth peaks and dips, are left out.", "A reflectance is a flat surface's at normal incidence, and the colour is that of its mirror reflection in daylight. They and ε are means over polarisations. The film is free-standing and has that mean ε, and the sunlight is AM1.5G. The sphere is far smaller than the wavelength, and a value for a range is a mean over photon energy.", "The lowest plasmon is taken as the first energy at which ε₁ rises through zero with an ε₂ under 2, or under 5 if that zero is sharp. The strongest peak of energy loss can lie far higher. Over 8 eV ε₁ often grazes zero, so the plasmon can be many eV wide, and another zero could have counted. Its energy hasn't been tested against measurement."], "caution": "The crystal's structure or ground state is in some doubt; see the notes after the results.", "structure": {"origin_choice": 2, "cell": {"a": 3.645, "c": 7.152}, "sites": [["Hf", "2c", 0.25, 0.25, 0.3608], ["V", "2a", 0.75, 0.25, 0], ["Si", "2c", 0.25, 0.25, 0.7529]], "relaxed_in": "r²SCAN", "starting_structure": "a calculated one from the Materials Project"}, "values": {"unscreened_plasma_energy_of_free_electrons_eV": 3.86, "least_unscreened_plasma_energy_over_polarisations_eV": 2.84, "polarisation_of_plasmon_and_onset": "across c", "lowest_plasmon_eV": 18.66, "interband_onset_eV": null, "reflectance_percent": {"450 nm": 54, "550 nm": 56, "633 nm": 56, "650 nm": 57}, "permittivity_at_633_nm": {"ε1": 0.58, "ε2": 24}, "interband_ε2": {"0.5 eV": 43, "0.75 eV": 34, "1 eV": 31, "1.25 eV": 32, "1.5 eV": 30, "2 eV": 23, "3 eV": 17, "5 eV": 7.9}, "colour_CIELAB": {"L*": 79, "a*": -1, "b*": 2, "C*": 2}, "sunlight_absorbed_by_an_opaque_piece_percent": 43, "daylight_through_a_10_nm_film_percent": 21, "width_of_hyperbolic_range_eV": 0.0, "absorption_of_a_small_sphere_in_water_um2_per_um3": {"400 to 700 nm": 13, "700 to 1350 nm": 4.4}, "mean_interband_ε2_from_800_to_2500_nm": 33}, "ground_state": {"method": "r²SCAN", "program": "dft", "energy_above_hull_meV_per_atom": 0, "magnetic_order": "none"}, "notes_on_the_results": {"notes": ["The free electrons' plasma energy is 3.86 eV (4.3 across c and 2.8 along c). The plasmon is given for light polarised across c, where the crystal conducts best. That polarisation's ε₁ first rises through zero at 0.88 eV, but with an ε₂ of 31 that is too damped to count as a plasmon. The lowest zero that is sharp, or has little loss, is the plasmon at 18.66 eV.", "For light polarised across c, the ε₂ of the transitions between bands is already over 1 at 0.3 eV, the lowest energy that is looked at, so no onset is given. A clear window, in which it stays under 1 just above the plasmon, is looked for only where the plasmon lies under 5 eV.", "At 633 nm, by axis, ε is 4.7 + 22i across c and −7.6 + 27i along c. Depending on the polarisation, it reflects 52% across c and 64% along c, a contrast of 12 points.", "The absorption of a small sphere of it in water has no strong, clear peak between 0.5 and 5 eV, but rises to 48 μm² per μm³ by 5 eV. The sphere's plasmon needs ε₁ near −3.5 and a small ε₂.", "From 4.46 eV to 5.63 eV, ε₁ is negative for one polarisation and positive for another, and that is the widest of several such stretches. But to count as hyperbolic it has to be larger in size than ε₂ in both, and no such range is 0.05 eV wide. Within that stretch it comes nearest at 5.32 eV, where ε is −1.3 + 7.9i across c and 3.8 + 7.8i along c.", "The remaining notes are on the crystal's structure and ground state.", "Learned potentials relaxed some other structures of this formula and put them higher, and DFT didn't calculate them, so one may still be lower."]}, "run_times": {"this_property": ["r²SCAN single point with independent-particle optics (6 atoms, 576 k-points, 50 empty bands): 3.7 min on 4 vCPUs (AMD EPYC)."]}}